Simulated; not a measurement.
{"material": "amorphous SiO₂/largely crystalline HfO₂ with an oxide layer of 50% Be and 50% P, at 3.6×10¹⁴ cations/cm²", "family": "thinner and thicker dipole layers between amorphous silica and largely crystalline hafnia", "design": {"dopant": "P", "codopant": "Be", "share": 50, "cations": 4}, "added_cations_1e14_per_cm2": {"Be": 1.81, "P": 1.81}, "method": "Learned potentials made this structure. NEP89 quenched the two films, and PET-MAD relaxed them, and then, with every mass set to 25 u, melted the middle of the stack at 5000 K, held it at 3200 K for 4.5 ps, cooled it to 1400 K in 9 ps and then to 100 K, and relaxed it. r²SCAN at 500 eV (PAW, Γ point, dipole correction) then relaxed it for up to 12 steps, towards 0.12 eV/Å. Atoms tagged 0 stayed where the potentials put them, and those tagged 2 moved as one body. The undoped stacks' and crystalline oxides' values were calculated beforehand in the DFT code, with the same PAW files. A threshold shift is the vacuum step of a blank, which is the same stack with a layer of HfO₂, less this stack's. In trials with P alone, at eight cations a cell, no chain of bonds joined the silica to the hafnia in 3 of 16 cells. The shift of such a cell is that of two separate faces with the oxide between them, and not of a bonded gate stack. The blank's layer has as many cations as this one. What HSE06 adds to the blank is taken from a blank with eight. No cell was tested for whether bonds still join the silica to the hafnia.", "check_against_measurements": "At this dose the method failed its check. With La, Al and Y, mean shifts from the blank were 0.165 V off, where predicting no shift gives 0.166, though the three came out in the measured order. From the stack with no layer, which wasn't the check's zero, they were 0.05 V off. The measured values were interpolated or scaled from other doses, and the other elements and quantities are unchecked at this one. No measured shift was compared for Be. No measured shift was compared for P.", "limits": "There is no silicon channel, gate metal or fixed charge, and the layer was put at the interface by hand. The potentials have no explicit long-range electrostatics. PET-MAD's energies favour large dipoles more than r²SCAN's do, so it probably exaggerates differences between layers. The slab's free faces can set its gap. The melt's height is fixed by an assumed volume for each oxide, which the added thickness mostly repeats.", "note": "This is one small glass. Its step scatters from glass to glass by 0.6 to 1.2 V, depending on the layer, so only the mean of many is a prediction. A state's shares are as the DFT code divides it among the atoms, and another division would give other shares.", "zero_of_the_shifts": "The blank only adds HfO₂ to HfO₂, which should shift nothing, yet its vacuum step lies 0.21 ± 0.05 V from that of the stack with no layer, for an unknown cause. So the zero of these shifts is unsure by about that much, and those from the blank were mostly more negative than the measured ones. This layer's mean shift is negative from the blank and positive from the stack with no layer, so the calculation doesn't show which way it moves a threshold.", "threshold_shift_of_all_cells_V": {"mean": -0.17, "standard_error": 0.089, "cells": 127, "mean_from_the_stack_with_no_layer": 0.041}, "r2SCAN": {"vacuum_step_hafnia_less_silica_eV": -1.628, "slab_gap_eV": 4.114, "highest_filled_state_shares": {"O": 0.95, "Si": 0.01, "Hf": 0.03, "P": 0.0, "Be": 0.01}, "lowest_empty_state_shares": {"O": 0.39, "Si": 0.0, "Hf": 0.61, "P": 0.0, "Be": 0.0}, "threshold_shift_V": 0.214, "largest_force_left_eV_per_angstrom": 0.093, "dopants": {"Be": {"effective_coordination_number": 3.31, "oxygen_bond_angstrom": 1.607, "share_of_its_oxygens_on_Si": 0.29, "share_of_its_oxygens_on_Hf": 0.71}, "P": {"effective_coordination_number": 3.95, "oxygen_bond_angstrom": 1.531, "share_of_its_oxygens_on_Si": 0.25, "share_of_its_oxygens_on_Hf": 0.62}}, "Si_O_Si_bridges": 44, "oxygens_on_one_Si": 8, "O_O_bonds": 0}, "structure_from_the_learned_potentials": {"cell_angstrom": [10.5, 10.5, 28.0], "elements": "O O O O O Si Si Si Si O Si Si O O O O O O O O Si Si O O Si Si O O O O Si O O Si Si O O Si O O Si Si Si Si O Si O O O O O O Si Si O O O Si O O O O O Si O O O O O Si O O Hf O Hf Hf Hf Hf O O O O O O O O O O O Hf O O O O O O O O O O O O O O Hf Hf Hf O O O O O Hf Hf Hf O O O O O Hf Hf Hf Hf Hf Hf O Hf O Hf Hf O O O O O Hf Hf O O Hf O O O P Be O O O O O P Be O O", "tags": "01101001111001001110010101100011110000111111101110000111000000000011100122111121112121122122212112121221121221212121121212212222112211112122211211111111111", "positions_angstrom": [[1.5, 6.109, 8.745], [8.45, 4.463, 10.642], [10.414, 9.131, 14.987], [9.453, 1.032, 5.418], [1.127, 5.044, 14.188], [4.208, 8.184, 6.423], [9.647, 2.476, 6.213], [9.585, 8.181, 13.996], [0.542, 7.954, 11.319], [4.173, 9.259, 11.084], [7.149, 4.13, 9.699], [3.072, 6.487, 8.612], [7.533, 4.379, 8.114], [9.373, 4.005, 13.216], [8.498, 3.562, 5.8], [2.8, 2.696, 7.737], [2.279, 1.818, 10.007], [1.871, 2.043, 12.515], [6.623, 7.397, 15.762], [9.347, 2.106, 7.776], [7.524, 4.675, 6.528], [9.415, 3.582, 11.633], [7.769, 8.031, 7.857], [8.651, 2.106, 11.764], [6.704, 9.218, 7.887], [0.312, 7.155, 9.084], [5.438, 4.28, 12.791], [3.265, 4.152, 5.653], [8.193, 6.123, 6.144], [9.105, 8.671, 5.617], [1.99, 2.948, 11.161], [4.357, 1.956, 13.085], [8.867, 0.53, 9.926], [5.504, 2.927, 13.673], [9.963, 10.041, 5.93], [0.976, 9.902, 5.41], [5.645, 8.907, 6.702], [2.952, 1.328, 8.602], [6.322, 0.453, 10.991], [2.486, 3.014, 14.796], [4.66, 4.966, 11.54], [3.612, 7.707, 11.363], [7.663, 1.366, 10.68], [2.884, 1.793, 13.733], [10.071, 8.548, 12.453], [2.338, 2.895, 6.181], [6.937, 2.25, 13.693], [3.676, 6.827, 10.017], [10.291, 6.645, 10.582], [3.351, 7.867, 7.776], [0.69, 3.065, 6.048], [9.98, 10.101, 7.552], [4.397, 5.188, 6.291], [5.135, 10.215, 10.095], [5.891, 9.071, 9.26], [3.226, 4.097, 11.233], [5.934, 4.643, 6.088], [2.359, 10.478, 6.025], [3.961, 5.355, 7.859], [3.424, 9.337, 5.603], [2.252, 0.192, 7.657], [2.692, 1.472, 5.431], [4.458, 0.77, 8.866], [8.807, 7.499, 6.75], [10.143, 7.243, 7.613], [4.354, 6.725, 5.676], [0.757, 8.608, 9.782], [0.456, 3.544, 11.04], [5.768, 4.832, 10.29], [9.003, 0.622, 8.333], [7.481, 0.161, 7.904], [2.073, 7.81, 11.907], [3.988, 5.074, 22.161], [5.138, 3.323, 22.586], [8.649, 8.156, 18.436], [5.572, 3.059, 17.073], [0.324, 10.256, 16.534], [8.601, 2.645, 14.698], [10.388, 3.333, 22.59], [1.978, 10.382, 19.006], [3.884, 3.567, 18.154], [1.417, 3.3, 18.888], [2.696, 3.33, 22.537], [9.139, 3.502, 18.389], [5.458, 5.074, 20.772], [7.408, 2.207, 16.553], [9.194, 6.39, 17.909], [5.457, 8.576, 20.769], [10.384, 10.332, 22.585], [3.963, 9.737, 15.753], [7.942, 10.33, 22.535], [7.984, 8.58, 20.578], [5.459, 1.577, 20.767], [4.102, 7.967, 15.083], [2.693, 10.327, 22.532], [10.442, 8.921, 18.02], [9.508, 4.116, 15.707], [2.737, 1.582, 20.577], [9.77, 1.051, 17.887], [2.735, 8.581, 20.573], [4.401, 9.184, 17.814], [5.135, 10.326, 22.582], [5.132, 6.824, 22.585], [6.217, 5.022, 16.986], [4.844, 6.42, 16.047], [1.323, 10.332, 21.059], [2.814, 1.697, 18.447], [7.986, 5.078, 20.58], [10.384, 6.829, 22.586], [3.683, 6.556, 17.644], [7.941, 6.833, 22.535], [8.002, 8.82, 14.216], [6.576, 3.326, 21.06], [8.023, 1.664, 18.458], [1.326, 3.333, 21.061], [1.618, 1.513, 16.92], [6.934, 6.894, 18.995], [7.988, 1.582, 20.579], [6.725, 0.022, 18.86], [7.945, 3.33, 22.537], [2.534, 5.08, 18.448], [3.986, 8.575, 22.158], [9.236, 8.579, 22.163], [7.756, 5.133, 18.389], [6.572, 6.826, 21.061], [9.239, 5.079, 22.164], [2.692, 6.831, 22.528], [3.991, 1.576, 22.161], [1.532, 6.785, 18.972], [0.057, 2.93, 17.082], [6.574, 10.328, 21.06], [0.207, 8.581, 20.773], [4.614, 1.146, 17.518], [6.652, 3.242, 18.932], [3.469, 5.281, 15.097], [2.9, 0.414, 14.525], [9.24, 1.582, 22.164], [2.499, 8.518, 18.381], [0.209, 1.585, 20.774], [2.737, 5.076, 20.575], [1.321, 6.83, 21.057], [9.537, 6.625, 14.242], [6.063, 9.868, 15.471], [0.207, 5.08, 20.771], [7.165, 8.803, 15.52], [5.363, 10.36, 18.132], [8.078, 9.123, 16.735], [2.14, 9.269, 16.564], [6.98, 2.52, 9.773], [5.114, 3.23, 15.208], [10.0, 1.506, 15.428], [2.17, 4.501, 15.098], [9.998, 5.158, 14.323], [4.438, 6.513, 12.177], [1.624, 4.477, 16.59]]}, "structure_after_r2SCAN": {"cell_angstrom": [10.5, 10.5, 28.0], "elements": "O O O O O Si Si Si Si O Si Si O O O O O O O O Si Si O O Si Si O O O O Si O O Si Si O O Si O O Si Si Si Si O Si O O O O O O Si Si O O O Si O O O O O Si O O O O O Si O O Hf O Hf Hf Hf Hf O O O O O O O O O O O Hf O O O O O O O O O O O O O O Hf Hf Hf O O O O O Hf Hf Hf O O O O O Hf Hf Hf Hf Hf Hf O Hf O Hf Hf O O O O O Hf Hf O O Hf O O O P Be O O O O O P Be O O", "tags": "01101001111001001110010101100011110000111111101110000111000000000011100122111121112121122122212112121221121221212121121212212222112211112122211211111111111", "positions_angstrom": [[1.5, 6.109, 8.745], [8.464, 4.538, 10.584], [10.495, 9.335, 14.965], [9.453, 1.032, 5.418], [1.173, 5.201, 14.012], [4.208, 8.184, 6.423], [9.647, 2.476, 6.213], [9.719, 8.408, 13.904], [0.634, 8.05, 11.266], [4.217, 9.285, 11.088], [7.152, 4.172, 9.68], [3.072, 6.487, 8.612], [7.533, 4.379, 8.114], [9.423, 4.18, 13.11], [8.498, 3.562, 5.8], [2.8, 2.696, 7.737], [2.29, 1.831, 10.002], [1.941, 2.185, 12.475], [6.63, 7.509, 15.121], [9.347, 2.106, 7.776], [7.524, 4.675, 6.528], [9.449, 3.677, 11.557], [7.769, 8.031, 7.857], [8.701, 2.195, 11.737], [6.704, 9.218, 7.887], [0.342, 7.194, 9.069], [5.464, 4.254, 12.628], [3.265, 4.152, 5.653], [8.193, 6.123, 6.144], [9.105, 8.671, 5.617], [2.014, 3.028, 11.088], [4.424, 1.963, 13.301], [8.872, 0.562, 9.928], [5.578, 3.038, 13.672], [9.963, 10.041, 5.93], [0.976, 9.902, 5.41], [5.645, 8.907, 6.702], [2.952, 1.328, 8.602], [6.347, 0.49, 10.988], [2.538, 3.213, 14.732], [4.681, 5.02, 11.439], [3.673, 7.731, 11.344], [7.686, 1.416, 10.69], [2.869, 1.923, 13.744], [10.243, 8.774, 12.381], [2.338, 2.895, 6.181], [7.019, 2.378, 13.702], [3.707, 6.826, 10.007], [10.31, 6.756, 10.584], [3.351, 7.867, 7.776], [0.69, 3.065, 6.048], [9.98, 10.101, 7.552], [4.397, 5.188, 6.291], [5.166, 10.243, 10.092], [5.908, 9.084, 9.267], [3.242, 4.171, 11.129], [5.934, 4.643, 6.088], [2.359, 10.478, 6.025], [3.961, 5.355, 7.859], [3.424, 9.337, 5.603], [2.252, 0.192, 7.657], [2.692, 1.472, 5.431], [4.458, 0.77, 8.866], [8.807, 7.499, 6.75], [10.143, 7.243, 7.613], [4.354, 6.725, 5.676], [0.871, 8.641, 9.712], [0.481, 3.612, 10.952], [5.78, 4.916, 10.196], [9.003, 0.622, 8.333], [7.481, 0.161, 7.904], [2.14, 7.833, 11.878], [4.239, 5.376, 22.037], [5.389, 3.625, 22.462], [8.524, 8.587, 18.227], [5.795, 3.36, 17.014], [0.541, 10.537, 16.43], [8.739, 2.82, 14.617], [10.639, 3.635, 22.466], [2.285, 10.62, 18.866], [4.096, 3.876, 18.032], [1.642, 3.612, 18.759], [2.947, 3.633, 22.413], [9.358, 3.852, 18.253], [5.71, 5.377, 20.648], [7.593, 2.424, 16.468], [9.262, 6.842, 17.722], [5.708, 8.878, 20.646], [10.636, 10.634, 22.461], [4.005, 9.836, 15.492], [8.194, 10.632, 22.411], [8.236, 8.882, 20.454], [5.71, 1.88, 20.643], [4.058, 8.062, 14.911], [2.944, 10.63, 22.408], [10.2, 9.477, 17.878], [9.633, 4.342, 15.584], [2.988, 1.885, 20.454], [10.043, 1.473, 17.766], [2.986, 8.884, 20.449], [4.767, 9.454, 17.489], [5.386, 10.629, 22.458], [5.384, 7.127, 22.461], [6.45, 5.317, 16.85], [4.988, 6.499, 15.727], [1.574, 10.635, 20.936], [3.048, 1.981, 18.33], [8.237, 5.381, 20.456], [10.635, 7.131, 22.462], [3.967, 6.764, 17.423], [8.192, 7.135, 22.412], [8.153, 9.084, 13.948], [6.828, 3.629, 20.936], [8.287, 1.99, 18.356], [1.578, 3.635, 20.938], [1.86, 1.797, 16.821], [7.017, 7.168, 18.889], [8.239, 1.884, 20.455], [7.039, 0.229, 18.692], [8.196, 3.632, 22.413], [2.75, 5.378, 18.297], [4.237, 8.878, 22.034], [9.487, 8.882, 22.039], [7.984, 5.488, 18.242], [6.824, 7.128, 20.937], [9.49, 5.381, 22.04], [2.943, 7.134, 22.404], [4.242, 1.878, 22.037], [1.85, 7.131, 18.835], [0.274, 3.239, 16.956], [6.825, 10.63, 20.936], [0.459, 8.884, 20.649], [4.893, 1.463, 17.499], [6.891, 3.543, 18.82], [3.541, 5.483, 14.773], [2.693, 0.531, 14.503], [9.491, 1.884, 22.04], [3.01, 8.76, 18.306], [0.46, 1.887, 20.65], [2.988, 5.379, 20.452], [1.573, 7.133, 20.933], [9.64, 6.847, 14.141], [6.004, 9.982, 14.909], [0.458, 5.383, 20.647], [7.129, 8.955, 15.096], [5.686, 10.651, 17.883], [7.781, 9.245, 16.455], [2.288, 9.388, 16.584], [6.979, 2.567, 9.802], [5.269, 3.61, 15.156], [10.197, 1.738, 15.303], [2.248, 4.727, 14.919], [10.061, 5.36, 14.206], [4.515, 6.546, 12.145], [1.795, 4.809, 16.439]]}, "run_times": ["melt and quench of 2 cells with the learned potential PET-MAD, 64 runs (155 atoms): 3,953 to 5,178 s each on 4 vCPUs (AMD EPYC).", "r²SCAN relaxation, 128 runs (155 atoms): 99 to 904 s each on 16 vCPUs (AMD EPYC, Intel Xeon).", "HSE06 single point, 3 runs (155 atoms): 358 to 512 s each on 16 vCPUs (AMD EPYC)."]}